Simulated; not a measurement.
{"formula": "Cu6ZnGa3", "space_group": "P2_1/m", "property": "relaxed structure and formation energy", "method": {"name": "r²SCAN", "program": "dft", "known_error": "On alloys and other crystals with few anions or none in our tests, it missed measured formation enthalpies by 0.05 eV per atom and volumes by 1.5% on average. Its competing phases and elements may have used any of our builds. Put on one zero, their energies agreed within 0.13 meV per atom in nine of ten, but about one magnetic run in fifty ended in another state."}, "notes": ["A learned potential took the relaxation's first steps, and DFT finished it. No distortion of lower symmetry was looked for, except any that an order of spins or orbitals brings, so the crystal may be unstable against one.", "The hull is built from a list of measured and predicted phases of these elements, in the same method. Most of those were relaxed by a learned potential and then loosely by DFT, which in a few left the potential's cell as it was.", "In our tests the cohesive energies of 22 transition metals missed by 0.4 eV per atom on average, and a compound carries its elements' errors in proportion.", "The states at the Fermi level are averaged over about 0.1 eV.", "A label such as Cu1 counts that element's sites, in the structure's order.", "The formation energy is relative to fcc Cu, hcp Zn and α-Ga.", "Our list of phases has no other structure of this formula, so none was compared."], "values": {"formation_energy_eV_per_atom": -0.09, "energy_above_hull_meV_per_atom": 30, "cohesive_energy_eV_per_atom": 3.43, "band_gap_eV": 0.0, "states_at_fermi_level_per_eV_per_atom": 0.25, "unenhanced_sommerfeld_coefficient_mJ_per_K2_per_mol_of_atoms": 0.6, "density_g_per_cm3": 8.63, "volume_Å3_per_atom": 12.63, "magnetic_order": "none", "dimensions_of_bonding": 3, "is_polar": false, "nearest_neighbours_Å": {"Cu–Ga": 2.55, "Cu–Zn": 2.55, "Cu–Cu": 2.56}, "neighbours": {"Cu1": "5 Ga at 2.55 to 2.73 Å, 6 Cu at 2.56 to 2.71 Å and 1 Zn at 2.57 Å [anticuboctahedron]", "Cu2": "4 Ga (3 at 2.55 and 1 at 2.57 Å), 1 Zn at 2.58 Å and 7 Cu at 2.58 to 2.68 Å [anticuboctahedron]", "Cu3": "7 Ga at 2.57 to 2.71 Å and 5 Cu at 2.62 to 2.70 Å [anticuboctahedron]", "Cu4 and Cu5": "4 Ga at 2.56 to 2.76 Å, 3 Zn at 2.55 to 2.66 Å and 5 Cu at 2.60 to 2.71 Å [anticuboctahedron]", "Cu6": "8 Cu at 2.56 to 2.64 Å and 4 Ga (1 at 2.59 and 3 at 2.60 Å) [anticuboctahedron]", "Zn": "8 Cu at 2.55 to 2.66 Å, 2 Zn at 2.66 Å and 2 Ga at 2.66 and 2.70 Å [anticuboctahedron]", "Ga1": "9 Cu at 2.55 to 2.76 Å, 1 Zn at 2.70 Å and 2 Ga at 2.71 Å [anticuboctahedron]", "Ga2": "8 Cu at 2.55 to 2.73 Å, 1 Zn at 2.66 Å and 3 Ga (2 at 2.71 and 1 at 2.78 Å) [anticuboctahedron]", "Ga3": "11 Cu at 2.55 to 2.71 Å and 1 Ga at 2.78 Å [anticuboctahedron]"}, "lowest_mixture_of_other_formulas": [{"formula": "Cu9Ga4", "space_group": "P-43m", "share_of_atoms": 0.431, "formation_energy_eV_per_atom": -0.118, "structure_is_from": "the Materials Project"}, {"formula": "Cu10Ga7", "space_group": "C2/m", "share_of_atoms": 0.406, "formation_energy_eV_per_atom": -0.121, "structure_is_by_analogy": true}, {"formula": "Cu5Zn8", "space_group": "I-43m", "share_of_atoms": 0.163, "formation_energy_eV_per_atom": -0.126, "structure_is_from": "the Materials Project"}], "energy_above_that_mixture_meV_per_atom": 30}, "structure": {"cell": {"a": 7.017, "b": 4.194, "c": 9.15, "beta": 110.35}, "sites": [["Cu", "2e", -0.0009, 0.25, 0.33], ["Cu", "2e", 0.1964, 0.25, 0.1328], ["Cu", "2e", 0.3947, 0.25, 0.9304], ["Cu", "2e", 0.6014, 0.25, 0.731], ["Cu", "2e", 0.7935, 0.25, 0.5322], ["Cu", "2e", 0.9962, 0.25, 0.8298], ["Zn", "2e", 0.3896, 0.25, 0.4293], ["Ga", "2e", 0.1817, 0.25, 0.6282], ["Ga", "2e", 0.5843, 0.25, 0.226], ["Ga", "2e", 0.8063, 0.25, 0.0272]], "relaxed_in": "r²SCAN", "before_relaxation": {"source": "a calculated one from the Alexandria database", "space_group": "P2_1/m", "cell": {"a": 7.078, "b": 4.257, "c": 9.317, "beta": 109.83}, "sites": [["Cu", "2e", 0.0002, 0.25, 0.3284], ["Cu", "2e", 0.1976, 0.25, 0.133], ["Cu", "2e", 0.3954, 0.25, 0.9301], ["Cu", "2e", 0.6042, 0.25, 0.732], ["Cu", "2e", 0.7937, 0.25, 0.5336], ["Cu", "2e", 0.9988, 0.25, 0.8306], ["Zn", "2e", 0.3915, 0.25, 0.43], ["Ga", "2e", 0.18, 0.25, 0.6259], ["Ga", "2e", 0.5856, 0.25, 0.2251], ["Ga", "2e", 0.8069, 0.25, 0.0266]]}}, "notes_on_the_results": {"notes": ["The relaxed crystal is itself among the listed phases, one from Alexandria.", "No lower state came from starting with parallel spins."]}, "run_times": {"relaxation_and_ground_state": ["The learned potential PET-MAD, first guess at the structure, which DFT may not use (20 atoms): 10 s on 4 vCPUs (Intel Xeon).", "r²SCAN single point, 4 runs (20 atoms): from 22 s (36 k-points, spin-polarised) to 51 s (140 k-points, spin-polarised, light settings) on 4 vCPUs, summing to 2.2 min.", "r²SCAN single point (20 atoms, 360 k-points): 26 s on 16 vCPUs (AMD EPYC).", "r²SCAN relaxation (20 atoms, 144 k-points, 5 steps): 40 s on 4 vCPUs (Intel Xeon 6975P-C).", "r²SCAN relaxation (20 atoms, 360 k-points, 5 steps): 35 s on 16 vCPUs (AMD EPYC).", "r²SCAN single point with band energies (20 atoms, 192 k-points, bands at 252 k-points): 41 s on 16 vCPUs (AMD EPYC).", "Together these used 39 vCPU-minutes."]}}